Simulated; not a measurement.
{"film": "amorphous Ga–Zn oxide (Ga:Zn = 1:1)", "defect": "one added H", "series": "Added H atoms in amorphous Ga–Zn oxide (Ga:Zn = 1:1), from site to site", "method": "Plane-wave PAW DFT in our DFT code, at the one k-point (¼, ¼, ¼) and at the film's own fixed lattice. r²SCAN found the structures, with the middle of a smooth cutoff at 330 eV in the searches and then at 540 eV. HSE06, DD-PBE0 and HISS are single points at those structures, at 510 eV. DD-PBE0 has 1/ε∞ = 0.306 of exact exchange, by the film's calculated ε∞, and HISS is a double range-separated hybrid. An even number of electrons was relaxed without spin, and then tested for a lower magnetic state in r²SCAN, but in the hybrids only at saddles with a narrow gap. \"HSE06, relaxed\" is no single point, but has each structure converged again in HSE06. At each charge DFT relaxed starting structures about the site, and for a full shell that stayed there a learned potential proposed more. The lowest form at the site was taken, which needn't be the lowest in the cell. Where hops were searched, it then settled, step by step, into any lower minimum that it reaches with its electrons kept, either over less than 0.2 eV or, if that minimum is no hop away, by a way no higher than its lowest hop. Values are for the settled form unless they say otherwise. H was searched throughout one sphere, of radius 3.5 Å about an O, so its forms lie at different places. At +1 it's a hydroxyl. At −1 it was searched as H⁻ on metal, and separately as a hydroxyl beside two electrons that metals trap within 4.2 Å of the H, and a level takes the lower of those in each method unless it says otherwise. That second search mostly began by drawing two metals together as the O between them made way. It had no learned potential, hops or settling, so how fast its form arises is unknown, and charge 0 wasn't started from it. A formation energy has the Fermi level at the conduction edge, counts O from ½O₂ and H from ½H₂ at rest, and has Kumagai and Oba's correction for a charge's images. A level (q/q′) is the Fermi level at which those charges tie. Levels are counted from the same method's conduction edge in the perfect cell, with its atoms at rest, so a negative one is in the gap and a positive one in the band. That edge is at Γ, from a 2×2×2 mesh. Electrons that spread over more than a quarter of the atoms are the band's, and give no value. Atoms' shares and charges, lengths and harmonic wavenumbers are r²SCAN's. A free energy adds the ideal gas and three modes for each atom that comes or goes, and no other change in the film's vibrations or edges. To see whether the glass itself had relaxed, each full shell's form was undone, with any missing O put back in the best of up to 25 holes. A form one hop away wasn't, and may include such a gain. It's the end of one of the lowest few hops, and others may end lower. In, Ga and Zn count as bonded to O within 2.65, 2.35 and 2.5 Å, and to H within 2.45, 2.2 and 2.25. A bond to O is broken or made if it passes that by 0.15 Å on both sides. Coordinates are in Å from the O, the vacant site, the H or the middle of two H.", "film's_making": "The film is modelled by 8 cubic, periodic and stoichiometric cells of 162 atoms, with no surface and no hydrogen of their own. A learned potential cooled each from a melt, at 10 K/ps from 1,900 to 700 K, at no pressure. r²SCAN relaxed the cells to zero pressure, though a cube keeps a shear stress of about 1 GPa, and aged them: it put a vacancy (neutral, and +2) or a proton at each O, or a hydride beside each metal atom, relaxed, undid that and relaxed again, and kept any form that was over 0.04 eV lower with no O–O or metal–metal bond. A wider search can still find lower ones. A sputtered or ALD film isn't made so, and its structure may differ.", "known_errors": "At 34 sites r²SCAN's search was repeated with twice the effort and another seed. Of their 60 forms, 49 kept their energy within 0.05 eV. Seven came out lower, by up to 0.4 eV (about 30% of r²SCAN's gap), and four higher, by up to 0.75. Forms in five compositions were relaxed again in cells eight times as large, in r²SCAN at the lower cutoff and with no new search. Some bare vacancies then gave their electrons to the band, and fell by 0.4 to 1.5 eV (30% of r²SCAN's gap or more), so the small cell can hold forms that a film wouldn't. They were all three neutral ones whose filled level lay within 0.3 eV of the conduction edge, three of 13 from there to 0.7, and seven of nine at +1 within 0.6, but none of 13 deeper forms. With electrons kept at the defect, 39 levels moved by 0.05 eV (root mean square; 4% of that gap), and 81 formation energies by 0.06, but 20 others, in which more than five atoms move over 0.5 Å, by 0.18 (15%). At the same structures, 16 r²SCAN levels differed in VASP by 0.04 eV, and 40 formation energies by 0.07 (root mean squares; 3 and 5% of the gap). From each method's conduction edge, 29 levels lay on average 0.57 eV higher in r²SCAN than in the RPA with G₀W₀'s edge, and 0.40 higher in HSE06 (19 and 14% of G₀W₀'s gap). DD-PBE0's and HISS's differed from the RPA's by 2 and 5% of it (root mean squares), though their gaps are 17% wider. Those tests were made before the hydroxyl was searched at −1. With about twice the starts its energy stayed within 0.05 eV at 17 of 24 sites, fell at six, by up to 0.3 eV (about 25% of r²SCAN's gap), and rose at one, by 0.4. A site then also starts from the whole cell's other minima, which lowered about one in eight, by a median of 0.3 eV and up to 1.2. Others may be missed by as much. In cells eight times as large, 20 forms with two electrons trapped beside one H were relaxed again too. Five of the nine whose filled level lay over r²SCAN's conduction edge or within 0.3 eV of it gave them to the band, but none of 11 deeper ones. With their electrons kept, their levels moved by 0.05 eV (root mean square; 3% of r²SCAN's gap). With the hydroxyl, 13 r²SCAN levels differed in VASP by 0.02 eV (2% of the gap), and 11 lay on average 0.57 eV over the RPA's, HSE06's 0.36 over, DD-PBE0's 0.04 under and HISS's 0.06 over (19, 12, 1 and 2% of G₀W₀'s gap). The correction for images puts its whole charge at the H, which by a model of two point charges lowers its level by about 0.02 eV.", "lab_check": "We found no measured thermodynamic level or formation energy of this defect in an amorphous film, so those and their trends with composition are unchecked. r²SCAN and HSE06 make H a shallow donor in crystalline ZnO, In₂O₃ and β-Ga₂O₃, as H or muonium is observed to be, while DD-PBE0 and HISS put its (+1/−1) level 0.3 eV under β-Ga₂O₃'s conduction edge. In dense amorphous InGaZnO₄ each method makes the lowest H⁺ stabler than the lowest H⁻ up to the conduction edge, in all eight cells, and in HSE06 no neutral atom was stable at any of 58 sites, as measured carriers and muons imply. A hydroxyl beside two trapped electrons, which was searched after that check, is stabler than the cell's lowest H⁺ at the edge in one of them in DD-PBE0 and HISS, and in none in r²SCAN or HSE06. With no bar set, H⁻'s filled level there (at the 50 or so sites where it stood out from the valence band) was on average 27% shallower in HSE06 than a measured state that grows with H but may be OH's, and 3 to 6% deeper in HISS and DD-PBE0. Five of hydrogen's harmonic wavenumbers in crystalline ZnO and In₂O₃ were 5.3% from measured ones in r²SCAN (root mean square, with the stretches' anharmonicity taken out), which just misses our bar of 5%. HSE06's gap of amorphous InGaZnO₄ is 21% under measured ones, and DD-PBE0's and HISS's are 8 to 9% over.", "cell": {"atoms": "Ga36 Zn36 O90", "side_Å": 12.66, "film's_density_g/cm³": 5.17}, "site": "cell 6, site 107, an O that was chosen at random, apart from its cell's others", "cell's_gap_eV": {"r²SCAN": 1.76, "HSE06": 2.97, "DD-PBE0": 4.23, "HISS": 3.91, "HSE06, relaxed": 2.98}, "calculated_static_permittivity_in_the_correction": 10.8, "charges": [{"charge": "+1", "starting_structures": "61, of which 12 went to another place or bonding", "hydrogen_is": "a hydroxyl", "hydrogen": [{"nearest_O_Å": 0.971, "next_O_Å": 2.16, "between_those_O_Å": 3.1, "nearest_O's_metals": "Ga at 1.85 Å (4 O), Zn at 1.97 Å (4 O)", "Bader_charge_e": 0.62}], "from_the_chosen_site_Å": 3.1, "film's_change": {"furthest_move": "Zn by 0.83 Å", "move_over_0.5_Å": "2 Zn", "bonds_broken": "2 Zn–O", "bonds_made": "2 Zn–O"}, "atoms_within_3.5_Å_xyz": "H 0.00 0.00 0.00; O -0.37 0.88 -0.19; O 0.12 -2.08 0.57; O 1.74 -0.63 -1.47; Ga -2.18 1.04 0.16; Zn 0.82 2.44 0.07; Ga 1.65 -2.14 -0.47; Zn 0.54 0.10 -2.81; Ga 0.41 -1.94 2.40; O 1.74 -0.73 2.49; O 0.80 2.34 2.08; O -2.97 0.00 1.47; O -3.17 0.29 -1.20; O -1.05 -1.13 3.11; O 2.83 2.05 -0.12", "H's_wavenumbers_cm⁻¹": [3631, 968, 581], "formation_energy_eV": {"r²SCAN": -0.34, "HSE06": -0.08, "DD-PBE0": 0.41, "HISS": 0.24, "HSE06, relaxed": -0.07}, "of_which_the_images'_correction_in_r²SCAN_eV": 0.13, "to_add_for_a_free_energy_eV": {"for its H, against 0.05 bar of H₂": {"100 °C": 0.44}}}, {"charge": "0", "searched_without": "any start from the hydroxyl beside trapped electrons, which with one electron may be a form too, and the lowest", "starting_structures": "2, of which 2 gave electrons to the conduction band", "no_form": "r²SCAN found none here, and the hybrids weren't tried."}, {"charge": "−1", "searched_as": "H⁻ on metal", "starting_structures": "45, of which 12 went to another place or bonding and 1 gave electrons to the conduction band", "hydrogen_is": "H on metal", "hydrogen": [{"nearest_O_Å": 2.407, "its_metals": "Zn at 1.66 Å (4 O), Ga at 1.76 Å (4 O)", "Bader_charge_e": -0.47}], "from_the_chosen_site_Å": 4.65, "film's_change": {"furthest_move": "O by 0.39 Å", "bonds_broken": "1 Ga–O"}, "atoms_within_3.5_Å_xyz": "H 0.00 0.00 0.00; Zn -1.39 -0.47 -0.78; Ga 1.36 -0.53 -0.98; O 0.28 -2.06 -1.21; O 1.62 1.32 -1.21; O -2.05 1.15 0.60; O 0.77 1.15 2.10; O 2.29 -0.94 0.64; O -0.01 -1.60 2.05; Zn 1.37 2.20 0.52; O -1.19 0.79 -2.28; Ga -1.11 1.19 2.20; Zn -1.13 2.36 -0.83; Ga 1.49 -0.65 2.31; Zn 0.30 -2.84 0.53; O -2.83 -1.74 -0.95", "H's_wavenumbers_cm⁻¹": [1500, 1292, 804], "highest_filled_Kohn–Sham_level_with_over_8%_on_H,_where_near_or_over_the_valence_edge_eV": {"r²SCAN": -1.25, "HSE06": -2.27, "DD-PBE0": -3.48, "HISS": -3.08, "HSE06, relaxed": -2.27}, "formation_energy_eV": {"r²SCAN": 1.28, "HSE06": 1.08, "DD-PBE0": 0.57, "HISS": 0.77, "HSE06, relaxed": 1.06}, "of_which_the_images'_correction_in_r²SCAN_eV": 0.13, "to_add_for_a_free_energy_eV": {"for its H, against 0.05 bar of H₂": {"100 °C": 0.34, "250 °C": 0.46}}}, {"charge": "−1", "searched_as": "a hydroxyl beside two trapped electrons", "starting_structures": "83, of which 15 gave electrons to the conduction band and 25 went to another place or bonding", "hydrogen_is": "a hydroxyl", "hydrogen": [{"nearest_O_Å": 1.046, "next_O_Å": 1.48, "between_those_O_Å": 2.52, "nearest_O's_metals": "Ga at 1.86 Å (4 O), Zn at 2.16 Å (4 O), Zn at 2.20 Å (4 O)", "Bader_charge_e": 0.63}], "trapped_electrons": {"of_the_highest_filled_level": "Ga with 3 O has 25% (and gains 0.76 e), Zn with 3 O has 20% (and gains 0.42 e)", "closest_of_those_metals": "Ga–Zn at 2.38 Å, against 3.19 in the perfect film"}, "from_the_chosen_site_Å": 3.35, "film's_change": {"furthest_move": "O by 1.71 Å", "move_over_0.5_Å": "1 O, 1 Ga and 1 Zn", "bonds_broken": "2 Ga–O and 1 Zn–O", "bonds_made": "1 Ga–O"}, "atoms_within_3.5_Å_xyz": "H 0.00 0.00 0.00; O 0.31 0.95 -0.31; O -0.36 -1.34 0.51; Ga -1.19 1.49 -1.28; Zn 1.79 -1.56 -0.21; Zn -0.19 -0.91 2.41; Zn 0.79 2.00 1.56; O -1.58 -0.02 -2.34; Zn 2.30 1.49 -0.92; O -2.60 1.44 -0.13; O 1.37 -1.56 -2.15; Ga -0.35 -1.41 -2.63; Ga -1.77 -2.47 0.05; O 1.25 0.49 2.78; O -1.92 0.12 2.45; O 3.12 -0.09 -0.25; Ga -2.33 1.76 1.67; O -1.32 -2.72 -1.71; O -0.93 2.90 1.68", "H's_wavenumbers_cm⁻¹": [2208, 1348, 1144], "trapped_electrons'_Kohn–Sham_level_eV": {"r²SCAN": -0.92, "HSE06": -1.66, "DD-PBE0": -2.78, "HISS": -2.27, "HSE06, relaxed": -1.66}, "formation_energy_eV": {"r²SCAN": 0.89, "HSE06": 0.73, "DD-PBE0": 0.29, "HISS": 0.57, "HSE06, relaxed": 0.71}, "of_which_the_images'_correction_in_r²SCAN_eV": 0.09, "to_add_for_a_free_energy_eV": {"for its H, against 0.05 bar of H₂": {"100 °C": 0.41}}, "relaxed_at_+1,_in_r²SCAN_at_the_lower_cutoff": {"over_the_form_given_at_+1_eV": 0.76, "film's_furthest_atom_from_its_first_place_Å": 0.49}}], "level_(+1/−1)_from_the_conduction_edge_eV": {"r²SCAN": 0.61, "HSE06": 0.41, "DD-PBE0": -0.06, "HISS": 0.16, "HSE06, relaxed": 0.39}, "that_level_with_each_form_at_−1_eV": {"searched as H⁻ on metal": {"r²SCAN": 0.81, "HSE06": 0.58, "DD-PBE0": 0.08, "HISS": 0.27, "HSE06, relaxed": 0.56}, "searched as a hydroxyl beside two trapped electrons": {"r²SCAN": 0.61, "HSE06": 0.41, "DD-PBE0": -0.06, "HISS": 0.16, "HSE06, relaxed": 0.39}}, "stable_charge_at_the_conduction_edge,_before_any_hop": {"r²SCAN": "+1", "HSE06": "+1", "DD-PBE0": "−1", "HISS": "+1", "HSE06, relaxed": "+1"}, "those_methods_agree_on_it": false, "notes": ["In the first form at −1, it settled outside the places or the bonding that were searched, and the values are for where it went."], "note_on_the_runs": "A run of rough relaxations has up to four, with the time of all and the steps of the longest.", "run_times": ["rough r²SCAN relaxations of a search, in our DFT code, 57 runs (162 to 163 atoms): 56 to 3,401 s each on 4 vCPUs (AMD EPYC, Intel Xeon).", "relaxations with a learned potential, and not DFT, 2 runs (163 atoms): 4 s each on one shared H100.", "r²SCAN relaxation and single point, in our DFT code, 4 runs (162 to 163 atoms): 159 to 550 s each on 8 vCPUs (AMD EPYC, Intel Xeon).", "single points in HSE06, DD-PBE0, HISS, with the search for lower states, in our DFT code, 4 runs (162 to 163 atoms): 40 to 62 s each on one H100.", "HSE06 relaxation and single point, in our DFT code, 4 runs (162 to 163 atoms): 20 to 36 s each on one H100.", "r²SCAN force constants by finite differences, in our DFT code, 3 runs (163 atoms): 182 to 1,173 s each on 8 vCPUs (AMD EPYC, Intel Xeon).", "the molecule H₂ in each method, in our DFT code (2 atoms): 50 s on one H200.", "single points in r²SCAN, HSE06, DD-PBE0, HISS, with the search for lower states, in our DFT code (162 atoms): 131 s on one H100.", "single points in HSE06, with the search for lower states, in our DFT code (162 atoms): 38 s on one H100."]}